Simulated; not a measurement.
{"formula": "Ta4AlGeC2", "space_group": "P-6m2", "property": "surface energy and work function", "of": {"face": "(1 0 -1 1)", "terminations": ["half a plane of C, with Al at 0.20 Å beneath it as cut", "half a plane of C, with Ge at 0.24 Å beneath it as cut"]}, "method": {"name": "r²SCAN on a slab", "program": "dft", "known_error": "In our r²SCAN tests, work functions were 0.2 eV too low on average and up to 0.7 (37 faces of 16 crystals), and five elements' mean surface energies within 21% of measurement; compounds' are untested."}, "notes": ["The surface stress is rough: in our test on one face of a metal, it went from 0.8 to 1.9 N/m with the mesh and the thickness.", "The cut leaves half of one plane on each side, and a face that ends in a whole plane can have very different values.", "The cut breaks 25.9 Ta–Ta (3.03 to 3.16 Å), 11.8 Ta–C (2.18 to 2.19 Å), 4.7 Al–Al (3.16 Å), 4.7 Ta–Al (2.85 Å) and 4.7 Ta–Ge (2.69 Å) bonds per nm², for the two new faces together.", "The slab's two sides differ, so its energy and stress are their means, and any pair of numbers is in the order of the terminations.", "The slab is bare and stoichiometric. A learned potential (PET-OMat) chose its cut and starting positions, from which r²SCAN relaxed it, with its middle held. A reconstruction may have been missed, and no other thickness was tried.", "The values leave out spin–orbit coupling."], "values": {"mean_surface_energy_J_per_m2": 2.25, "work_function_eV": [4.25, 4.18], "mean_tensile_surface_stress_averaged_over_directions_N_per_m": 1.7, "outer_atoms_move_out_from_slab_middle_A": [{"C": -0.2}, {"C": -0.23}]}, "structure": {"cell": {"a": 3.157, "c": 13.175}, "sites": [["Ta", "2g", 0, 0, 0.3494], ["Ta", "2h", "1/3", "2/3", 0.166], ["Al", "1a", 0, 0, 0], ["Ge", "1d", "1/3", "2/3", 0.5], ["C", "2i", "2/3", "1/3", 0.2574]], "relaxed_in": "r²SCAN", "starting_structure": "a calculated one from the Open Quantum Materials Database", "slab": {"atoms": 64, "thickness_A": 10.7, "surface_cell": {"a": 6.31, "b": 13.55, "gamma": 83.3}}}, "ground_state": {"method": "r²SCAN", "program": "dft", "energy_above_hull_meV_per_atom": 37, "magnetic_order": "none"}, "notes_on_the_results": {"notes": ["Another cut of this face gives 2.32 J/m², as the mean of its two sides."]}, "run_times": {"this_property": ["The learned potential PET-OMat, first guess at the structure, which DFT may not use (8 atoms): 7 s on 4 vCPUs (Intel Xeon).", "The learned potential PET-OMat, screening and relaxations of candidate slabs, 3 runs (at most 112 atoms): from 45 s (1 face) to 3.7 min (13 faces) on 16 vCPUs, summing to 5.3 min.", "r²SCAN relaxation in a fixed cell (8 atoms, 144 k-points, cell with vacuum, 4 steps): 9 s on 4 vCPUs (Intel Xeon).", "r²SCAN relaxation in a fixed cell, 3 runs (cell with vacuum): from 47 s (32 atoms, 36 k-points, 6 steps) to 3.7 min (64 atoms, 18 k-points, 6 steps) on 16 vCPUs, summing to 5.6 min.", "r²SCAN single point, 4 runs (8 atoms): from 24 s (324 k-points, cell with vacuum) to 2.3 min (2,160 k-points) on 4 vCPUs (Intel Xeon), summing to 4.8 min.", "r²SCAN single point, 4 runs: from 59 s (16 atoms, 900 k-points) to 3.8 min (64 atoms, 36 k-points, cell with vacuum) on 16 vCPUs (Intel Xeon), summing to 7.8 min.", "Together these used 5.3 vCPU-hours.", "These runs were for 4 cuts of its faces together."]}}